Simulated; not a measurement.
{"material": "amorphous Sb₅₀Se₅₀", "family": "selector and phase-change alloys", "design": {"base": "Se", "second": "Sb", "second_percent": 50, "third": null, "third_percent": 0, "fourth": null, "fourth_percent": 0}, "nominal_atomic_percent": {"Sb": 50.0, "Se": 50.0}, "method": "One cell of this glass, which learned potentials quenched from the melt and DFT then relaxed. One cell's values scatter about the glass's. The melts were cooled under a load, which was chosen to bring six trial glasses near their measured densities. So fast a quench leaves more disorder than a real glass has, and the composition may really crystallise or unmix. VASP then calculated the cells in r²SCAN+rVV10 at one k-point, without spin. A cell counts as relaxed if no force is over 0.15 eV/Å. A learned potential proposes how the ions follow a strain or a field, and directions in which it slides are pinned. That can leave one cell's modulus a fifth too high. The moduli are Voigt's averages, an upper bound. Neighbours are counted within 0.4 Å of the sum of their covalent radii but not across four-membered rings, and their means are over the atoms. The mean bond length averages each kind of bond's median. The formation energy is from the elements' crystals and molecules, whose runs had their own cutoff and k-meshes, with no correction. The electrons' responses are plain r²SCAN's. The spectrum is of independent electrons on a finer mesh, with the empty bands raised by HSE06's shift. Tauc's line is fitted where α is 100,000 to 400,000 per cm. The index is at 1550 nm, from that spectrum alone. The index leaves out the defects' absorption, below the Tauc gap or under 0.25 eV in r²SCAN. A nearly gapless cell's index can be a fifth from the others'.", "check_against_measurements": {"summary": "Against measurements on chalcogenide films and glasses, this method's mean error, and its root-mean-square error in a change, were: density 3% low and 4% (32 cases, and 1 with no value); Young's modulus 14% low and 20% (32 cases); index 7% high and 11% (18 cases); dielectric constant κ 4% high and 24% (8 cases, and 2 with no value); Tauc gap 22% low and 29% (27 cases). Over amorphous materials of all sorts, they were 1% high and 2% for 50 bond lengths, and 1% high and 13% for 53 coordination numbers. Between like materials the Tauc gap did no better than predicting no change. There were too few cases to judge dielectric constant κ. No formation energy or thermal conductivity was compared.", "properties": {"density": {"bar": "met", "least_change_taken_as_resolved": "10%"}, "Young's modulus": {"bar": "missed, with an error in a change of 20%, against a bar of 13% and 44% for predicting no change", "least_change_taken_as_resolved": "22%"}, "refractive index": {"bar": "missed, with an error in a change of 11%, against a bar of 3.5% and 22% for predicting no change", "least_change_taken_as_resolved": "13%"}, "mean bond length": {"bar": "missed, with an error in a change of 2.7% among films, against a bar of 2% and 22% for predicting no change", "least_change_taken_as_resolved": "4%"}, "mean coordination number": {"bar": "missed, with an error in a change of 13% (15% among films), against a bar of 10% and 69% for predicting no change", "least_change_taken_as_resolved": "17%"}}, "failed": {"Tauc gap, between like materials": "an error in a change of 29%, against a bar of 9% and 24% for predicting no change"}}, "atoms_in_the_cell": {"Sb": 50, "Se": 50}, "density_g_per_cm3": 5.417, "youngs_modulus_gpa": 22.656, "mean_coordination": 2.62, "mean_bond_length_angstrom": 2.701, "formation_energy_ev_per_atom": -0.13, "static_dielectric_constant": 27.383, "refractive_index": 3.805, "tauc_gap_ev": 0.937, "bulk_modulus_gpa": 17.434, "shear_modulus_gpa": 8.827, "electronic_dielectric_constant": 12.985, "hse06_gap_between_levels_at_gamma_ev": 1.102, "failures": [], "structure_from_the_learned_potential": {"cubic_cell_side_angstrom": 14.43, "positions_angstrom": {"Sb": [[8.695, 6.999, 3.318], [10.909, 11.335, 0.256], [7.336, 12.088, 9.553], [6.06, 7.376, 5.391], [13.153, 4.105, 6.007], [6.271, 9.93, 11.132], [6.404, 5.311, 7.406], [7.931, 0.048, 5.971], [3.411, 8.214, 6.24], [3.331, 1.642, 14.367], [0.624, 3.54, 13.693], [11.957, 3.404, 1.562], [6.132, 3.232, 12.066], [10.265, 11.515, 6.986], [1.787, 1.458, 3.513], [12.807, 2.964, 12.019], [8.659, 14.007, 12.497], [5.08, 1.86, 8.173], [2.99, 9.052, 11.78], [2.171, 9.808, 1.959], [11.73, 1.054, 13.977], [6.982, 10.134, 7.31], [9.472, 8.187, 9.351], [6.977, 8.737, 0.19], [4.936, 5.94, 3.113], [14.237, 12.728, 6.919], [13.918, 5.68, 2.275], [3.233, 7.237, 8.958], [12.261, 7.966, 6.105], [13.865, 9.818, 4.472], [3.471, 5.912, 13.078], [4.297, 7.923, 1.101], [10.995, 7.242, 1.445], [3.97, 12.789, 2.79], [7.98, 9.738, 2.741], [1.054, 1.763, 8.91], [13.634, 13.105, 2.481], [12.033, 0.126, 9.526], [9.161, 2.83, 7.377], [11.801, 5.3, 8.306], [0.116, 11.387, 13.302], [2.552, 12.911, 10.814], [11.583, 6.947, 12.025], [6.181, 1.947, 2.382], [0.327, 7.563, 8.97], [3.637, 1.822, 11.452], [8.285, 12.556, 0.576], [9.708, 3.45, 3.462], [4.249, 10.939, 6.612], [2.687, 4.765, 5.65]], "Se": [[0.364, 13.683, 0.202], [10.244, 8.519, 13.751], [5.947, 3.105, 6.002], [3.165, 10.636, 9.646], [13.862, 5.258, 9.905], [11.76, 5.866, 4.595], [7.111, 5.687, 1.677], [1.887, 13.187, 4.254], [0.536, 6.087, 6.31], [12.111, 12.295, 5.338], [5.749, 0.574, 0.217], [11.091, 13.578, 1.807], [9.921, 8.926, 5.797], [1.545, 4.254, 2.952], [4.325, 4.046, 0.302], [10.796, 3.142, 9.375], [13.067, 12.161, 9.17], [2.134, 2.223, 6.028], [1.251, 7.988, 3.559], [9.286, 6.232, 11.017], [11.15, 13.309, 12.178], [10.888, 2.21, 5.414], [6.48, 8.155, 9.038], [0.651, 10.17, 6.739], [5.556, 5.709, 11.522], [2.022, 4.201, 11.584], [4.858, 10.689, 4.03], [14.249, 0.888, 11.169], [0.247, 6.033, 14.196], [13.638, 1.146, 3.375], [10.5, 4.948, 0.058], [8.628, 1.193, 2.669], [11.931, 8.852, 10.295], [4.892, 13.797, 11.356], [10.625, 10.015, 2.534], [8.97, 5.34, 6.718], [8.883, 10.222, 11.023], [14.216, 9.662, 0.758], [7.104, 2.554, 9.685], [0.508, 8.514, 11.556], [3.397, 4.725, 8.328], [5.275, 0.212, 4.128], [2.343, 13.961, 8.39], [5.889, 13.864, 7.521], [8.37, 12.045, 5.224], [9.657, 14.074, 8.025], [2.744, 11.145, 13.436], [13.397, 1.155, 7.445], [9.331, 1.905, 13.423], [6.352, 11.189, 13.823]]}}, "structure_relaxed_by_dft": {"cubic_cell_side_angstrom": 14.544, "positions_angstrom": {"Sb": [[8.746, 7.068, 3.413], [11.003, 11.439, 0.264], [7.265, 12.273, 9.695], [6.02, 7.472, 5.432], [13.239, 4.141, 6.049], [6.402, 9.999, 11.25], [6.452, 5.378, 7.448], [8.105, 0.129, 6.084], [3.384, 8.303, 6.326], [3.358, 1.646, 14.51], [0.566, 3.513, 13.779], [12.039, 3.45, 1.563], [6.112, 3.138, 12.105], [10.309, 11.594, 6.889], [1.871, 1.423, 3.565], [12.944, 2.929, 12.006], [8.811, 14.207, 12.582], [5.063, 1.866, 8.188], [3.063, 9.056, 11.885], [2.265, 9.901, 2.006], [11.937, 1.038, 14.084], [7.031, 10.376, 7.398], [9.718, 8.553, 9.426], [6.994, 8.798, 0.25], [4.945, 6.01, 3.146], [14.252, 12.874, 6.865], [14.004, 5.672, 2.349], [3.277, 7.255, 9.026], [12.348, 8.088, 6.117], [13.954, 9.858, 4.407], [3.501, 5.886, 13.123], [4.297, 7.969, 1.12], [11.022, 7.306, 1.525], [4.145, 12.904, 2.817], [8.037, 9.797, 2.8], [1.087, 1.695, 9.041], [13.824, 13.16, 2.487], [12.102, 0.159, 9.587], [9.202, 2.899, 7.447], [11.92, 5.359, 8.37], [0.147, 11.312, 13.41], [2.542, 12.906, 10.903], [11.555, 7.004, 12.171], [6.272, 1.995, 2.389], [0.371, 7.596, 9.063], [3.59, 1.711, 11.581], [8.381, 12.702, 0.542], [9.821, 3.47, 3.505], [4.246, 11.028, 6.678], [2.68, 4.725, 5.741]], "Se": [[0.387, 13.636, 0.161], [10.214, 8.518, 13.909], [5.92, 3.198, 6.052], [3.249, 10.654, 9.748], [13.965, 5.311, 10.003], [11.82, 5.955, 4.689], [7.16, 5.745, 1.754], [2.004, 13.287, 4.23], [0.534, 6.099, 6.377], [12.148, 12.496, 5.293], [5.801, 0.6, 0.223], [11.272, 13.599, 1.821], [10.007, 9.045, 5.661], [1.471, 4.209, 3.038], [4.369, 4.048, 0.275], [10.838, 3.251, 9.448], [13.069, 12.299, 9.123], [2.147, 2.162, 6.109], [1.294, 8.117, 3.646], [9.288, 6.518, 10.928], [11.289, 13.485, 12.288], [10.959, 2.212, 5.506], [6.686, 8.362, 9.074], [0.549, 10.348, 6.712], [5.522, 5.598, 11.505], [2.023, 4.198, 11.716], [4.935, 10.784, 4.111], [14.359, 0.803, 11.252], [0.196, 5.992, 14.353], [13.843, 1.086, 3.366], [10.485, 5.018, 0.186], [8.715, 1.217, 2.735], [12.069, 9.011, 10.614], [4.883, 13.85, 11.479], [10.66, 10.138, 2.531], [8.973, 5.325, 6.592], [8.973, 10.563, 11.113], [14.491, 9.527, 0.731], [7.089, 2.511, 9.73], [0.592, 8.488, 11.669], [3.433, 4.762, 8.368], [5.381, 0.248, 4.133], [2.303, 13.966, 8.484], [5.946, 14.051, 7.492], [8.441, 12.284, 5.15], [9.695, 14.116, 8.145], [2.779, 11.148, 13.536], [13.491, 1.302, 7.584], [9.488, 1.904, 13.688], [6.467, 11.283, 13.946]]}}, "run_times": ["melt and quench on a learned NEP in LAMMPS, and an anneal on PET-MAD-S 1.6, 6 runs (100 atoms): 675 to 1,226 s each on 4 vCPUs (AMD EPYC, Intel Xeon).", "r²SCAN+rVV10 relaxation in VASP, 5 runs (100 atoms): 433 to 1,209 s each on 16 vCPUs (AMD EPYC, Intel Xeon).", "r²SCAN response to a field in VASP, 2 runs (100 atoms): 1,464 to 2,997 s each on 16 vCPUs (AMD EPYC, Intel Xeon).", "r²SCAN+rVV10 force constants in VASP, 2 runs (100 atoms): 423 to 739 s each on 16 vCPUs (AMD EPYC, Intel Xeon).", "r²SCAN+rVV10 elastic constants in VASP, 5 runs (100 atoms): 713 to 1,429 s each on 16 vCPUs (AMD EPYC, Intel Xeon).", "HSE06 levels in VASP, 3 runs (100 atoms): 148 to 236 s each on 16 vCPUs (AMD EPYC, Intel Xeon).", "r²SCAN optical spectrum in VASP, 3 runs (100 atoms): 549 to 749 s each on 16 vCPUs (AMD EPYC, Intel Xeon).", "r²SCAN response to a field in VASP, with no result: 5,948 s on 16 vCPUs (AMD EPYC)."]}